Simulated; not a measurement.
{"title": "As₂(g) → As₂*, on GaP(001)-2×4 with mixed dimers", "sort": "adsorption of a growth species", "process": "epitaxy on GaP from the vapour, or its doping, pretreatment or contamination", "equation": "As₂(g) → As₂*", "surface": "GaP(001)-2×4 with mixed dimers: one Ga–P dimer on a whole layer of paired Ga atoms. It is clean. In the equation, * marks a group on the surface.", "molecules": ["diarsenic"], "series": [{"series": "adsorption of a growth species, as the crystal changes (reaction: As₂(g) → As₂*; face: (001)-2×4 with mixed dimers; cover: none)", "what_changes": "the crystal", "here": "GaP"}, {"series": "adsorption of a growth species, as the reaction changes (crystal: GaP; face: (001)-2×4 with mixed dimers; cover: none)", "what_changes": "the reaction", "here": "As₂(g) → As₂*"}, {"series": "adsorption of a growth species, as the face changes (reaction: As₂(g) → As₂*; crystal: GaP; cover: none)", "what_changes": "the face", "here": "(001)-2×4 with mixed dimers"}], "method": {"slab": "The slab has 7 atomic layers, and was built at the bulk's r²SCAN+rVV10 lattice constants. Its lowest two layers are held, as is the underside's ending of H on three dangling bonds in four. The top's reconstruction and cover were chosen, and weren't tested against others. For this record DFT relaxed all but the 56 held atoms of the slab's 124 (Ga₅₀P₅₀H₂₄), in a periodic cell of 15.38 by 15.38 Å at 90° (2.36 nm²) that is 22.5 Å high.", "dft": "Plane-wave PAW DFT in our DFT code, with a cutoff of 510 eV (around which the plane waves fade out), the single k-point (0.25, 0.25), Gaussian smearing of 0.02 eV and a dipole correction. Each gas is one molecule in a box, at the same cutoff. Structures were converged on r²SCAN+rVV10's own forces, to 0.03 eV/Å unless a doubt says otherwise, by our optimiser, in which a learned potential only chooses the next point. Each energy is then a single point with a search for lower electronic states, magnetic ones included. The values in HSE06-D3(BJ), rev-vdW-DF2, RPBE and ωB97M-V are such single points on r²SCAN+rVV10's structures, and not those methods' own minima or saddles. RPBE has no dispersion term, so can put a state that dispersion binds, as it does a large adsorbed molecule, far too high.", "search": "Where a state's sites or forms were searched, that was done with the potential PET-MAD (PET-MAD-S 1.6, learned from r²SCAN without spin), with D3(BJ) added. DFT relaxed the lowest few, and its lowest is given, passing over any that were seen to have split or swapped atoms. A lower form may exist."}, "known_errors": ["This sort of step hasn't been checked against measurements. Where 17 of our saddles' energies from the gas were set against experiments, mostly for small molecules on silicon and metals, r²SCAN+rVV10 was off by 0.38 eV on average (70% of their mean size), and too low in 16. On the same structures the error was 0.30 eV (55%) in rev-vdW-DF2, 0.28 eV (51%) in RPBE.", "On our structures, mostly of non-metals, VASP's single points repeated 133 of r²SCAN+rVV10's barriers to 0.008 eV on average (1% of their mean size), and 159 reaction energies to 0.012 eV (1%). A finer k-mesh moved such values by under 0.01 eV on average (under 1%), and by 0.17 eV at most.", "Energies are electronic ones, extrapolated to no smearing, with no zero-point, thermal or entropy terms and no spin–orbit coupling. They hold for this slab and coverage, and the slab's size wasn't varied for this case."], "doubts": ["Some of these results are doubtful; see the notes after them."], "values": [{"quantity": "adsorption energy", "definition": "The energy with the molecule in the lowest place that was found, less that of the surface and the molecule apart, so it's negative where it binds. No path from the gas was calculated.", "eV": {"r²SCAN+rVV10": -3.85, "HSE06-D3(BJ)": -4.2, "rev-vdW-DF2": -3.27, "RPBE": -2.61, "ωB97M-V": -3.77}, "agreement": "The slab's 4 methods with dispersion agree on the sign, and span 0.93 eV, or 24% of r²SCAN+rVV10's value. RPBE, without dispersion, has the same sign as r²SCAN+rVV10."}], "states": {"about": "All of these are r²SCAN+rVV10's, unless a key names another method. An atom's number is its place in the cell, and a bonded neighbour is any atom within about 1.3 times the sum of the covalent radii, which at a saddle can be a mere contact. A slab's gap and edges are those of the whole thin slab at its k-points, surface states and underside included, so they aren't the material's own. Those points omit Γ, so they can overstate even the slab's gap, and serve only to compare states. Where a molecule has no bound empty level, its LUMO is a state of its box. The dipole is the whole cell's, and is positive where its positive end is on top.", "each": [{"state": "the surface", "formula": "Ga₅₀P₅₀H₂₄", "forms_relaxed_by_dft": 1, "gap_eV": {"r²SCAN+rVV10": 1.48, "HSE06-D3(BJ)": 1.94}, "band_edges_from_the_vacuum_eV": {"r²SCAN+rVV10": {"highest_filled": -4.89, "lowest_empty": -3.41}, "HSE06-D3(BJ)": {"highest_filled": -5.05, "lowest_empty": -3.12}}, "dipole_e_Å": -0.3}, {"state": "As₂ in the gas", "formula": "As₂", "bonded_neighbours_Å": {"As1": "As2 2.09", "As2": "As1 2.09"}, "bader_charges_e": {"As1": 0.0, "As2": 0.0}, "homo_lumo_gap_eV": {"r²SCAN+rVV10": 3.47, "HSE06-D3(BJ)": 4.04}}, {"state": "As₂ on the surface", "formula": "Ga₅₀As₂P₅₀H₂₄", "forms_relaxed_by_dft": 5, "bonded_neighbours_Å": {"As125": "Ga12 2.37, Ga11 2.52, As126 2.50", "As126": "Ga16 2.37, Ga15 2.55, As125 2.50"}, "bader_charges_e": {"As125": -0.38, "As126": -0.38}, "gap_eV": {"r²SCAN+rVV10": 1.41, "HSE06-D3(BJ)": 1.78}, "band_edges_from_the_vacuum_eV": {"r²SCAN+rVV10": {"highest_filled": -4.99, "lowest_empty": -3.58}, "HSE06-D3(BJ)": {"highest_filled": -5.09, "lowest_empty": -3.31}}, "dipole_e_Å": -0.58, "positions_Å": "Ga11 9.55 5.93 13.81; Ga12 12.91 5.86 13.54; Ga15 9.44 9.44 13.79; Ga16 12.87 9.53 13.53; As125 11.49 6.45 15.34; As126 11.42 8.95 15.31"}]}, "notes_on_the_results": {"doubts": ["With the molecule on it, the slab's own Ga11–Ga12 and Ga15–Ga16 parted, so the adsorption energy includes that opening."]}, "run_times": ["relaxations with the learned potential PET-MAD and D3(BJ) (126 atoms): 362 s on 8 vCPUs (Intel Xeon).", "r²SCAN+rVV10 relaxation in our DFT code, with the learned potential PET-MAD choosing the steps, 6 runs (124 to 126 atoms): 119 to 377 s each on 16 vCPUs (AMD EPYC 9755, Intel Xeon 6975P-C).", "r²SCAN+rVV10 single point in our DFT code, with a search for lower electronic states, 6 runs (124 to 126 atoms): 127 to 243 s each on 16 vCPUs (AMD EPYC, Intel Xeon).", "rev-vdW-DF2 single point in our DFT code, with a search for lower electronic states, 2 runs (124 to 126 atoms): 91 to 92 s each on 16 vCPUs (AMD EPYC).", "RPBE single point in our DFT code, with a search for lower electronic states, 2 runs (124 to 126 atoms): 71 to 257 s each on 16 vCPUs (AMD EPYC, Intel Xeon).", "HSE06-D3(BJ) single point in our DFT code, with a search for lower electronic states, 2 runs (124 to 126 atoms): 1,219 to 2,662 s each on 16 vCPUs (AMD EPYC, Intel Xeon).", "ωB97M-V single point in our DFT code, with a search for lower electronic states (124 atoms): 3,800 s on 16 vCPUs (Intel Xeon).", "r²SCAN+rVV10 relaxation of a molecule in our DFT code, with the learned potential PET-MAD choosing the steps (2 atoms): 14 s on 8 vCPUs (AMD EPYC).", "r²SCAN+rVV10 single point of a molecule in our DFT code, with a search for lower electronic states (2 atoms): 20 s on 8 vCPUs (AMD EPYC).", "rev-vdW-DF2 single point of a molecule in our DFT code, with a search for lower electronic states (2 atoms): 10 s on 8 vCPUs (AMD EPYC).", "RPBE single point of a molecule in our DFT code, with a search for lower electronic states (2 atoms): 8 s on 8 vCPUs (AMD EPYC).", "HSE06-D3(BJ) single point of a molecule in our DFT code, with a search for lower electronic states (2 atoms): 11 s on 8 vCPUs (AMD EPYC).", "ωB97M-V single point of a molecule in our DFT code, with a search for lower electronic states (2 atoms): 32 s on 8 vCPUs (AMD EPYC).", "a run of our DFT code that needed more memory (126 atoms): 2,234 s on 16 vCPUs (Intel Xeon).", "ωB97M-V single point in our DFT code, with a search for lower electronic states (126 atoms): 3,417 s on 32 vCPUs (Intel Xeon)."]}